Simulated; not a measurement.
{"formula": "Li8N2Po", "space_group": "I4_1md", "property": "relaxed structure and formation energy", "method": {"name": "r²SCAN", "program": "our DFT code", "known_error": "On compounds other than oxides and halides in our tests, it missed measured formation enthalpies by 0.06 eV per atom and volumes by 1.6% on average."}, "notes": ["A learned potential took the relaxation's first steps, and DFT finished it. No distortion of lower symmetry was looked for, except any that an order of spins or orbitals brings, so the crystal may be unstable against one.", "The values with spin–orbit coupling rest on a further run, with no atom moved. All the others leave it out. In our tests on six compounds, our DFT code and VASP differed by 0.01 eV per atom on average in the coupling's effect on the formation energy.", "The hull is built from a list of measured and predicted phases of these elements, in the same method. Most of those were relaxed by a learned potential and then loosely by DFT, which in a few left the potential's cell as it was.", "Without spin–orbit coupling, which lowers free atoms of Tl, Pb, Bi and Po, the cohesive energy is too high.", "The density takes Po's mass number as 209.", "A label such as Li1 counts that element's sites, in the structure's order.", "Our list of phases has no other structure of this formula, so none was compared.", "Nearly all the compounds of Po from which the hull is built are copies of like elements' compounds, so a missing competing phase is likelier than usual.", "Polonium has no stable isotope, so this crystal is radioactive.", "Without spin–orbit coupling, the gap in r²SCAN of a compound of Pb, Bi or Po can be far wider than the real one, as it is in PbTe and Bi₂Te₃.", "With spin–orbit coupling a gap in r²SCAN is usually too narrow, so it needn't be nearer the real one than the gap without."], "structure": {"cell": {"a": 7.234, "c": 10.31}, "sites": [["Li", "4a", 0, 0, 0], ["Li", "4a", 0, 0, 0.4163], ["Li", "8b", 0, 0.1543, 0.1812], ["Li", "16c", 0.1852, 0.25, 0.5439], ["N", "8b", 0, 0.2695, 0.3733], ["Po", "4a", 0, 0, 0.7278]], "relaxed_in": "r²SCAN", "before_relaxation": {"source": "a guess, made by putting other elements into another crystal's structure, with its cell estimated from like compounds, by learned potentials and a fit to DFT's volumes", "space_group": "I4_1md", "cell": {"a": 7.243, "c": 10.301}, "sites": [["Li", "4a", 0, 0, 0], ["Li", "4a", 0, 0, 0.4147], ["Li", "8b", 0, 0.1549, 0.1799], ["Li", "16c", 0.1851, 0.2507, 0.5429], ["N", "8b", 0, 0.2702, 0.3729], ["Po", "4a", 0, 0, 0.7251]]}}, "values": {"formation_energy_eV_per_atom": -0.625, "energy_above_hull_meV_per_atom": 0, "cohesive_energy_eV_per_atom": 2.84, "band_gap_eV": 2.47, "gap_is_direct": true, "least_direct_gap_eV": 2.47, "density_g_per_cm3": 3.6, "volume_Å3_per_atom": 12.26, "magnetic_order": "none", "formation_energy_with_spin_orbit_eV_per_atom": -0.601, "band_gap_with_spin_orbit_eV": 2.26, "least_direct_gap_with_spin_orbit_eV": 2.26, "dimensions_of_bonding": 3, "is_polar": true, "nearest_neighbours_Å": {"Li–N": 2.0, "Li–Po": 2.81}, "neighbours": {"Li1": "2 N at 2.10 Å, 4 Li (2 at 2.18 and 2 at 2.60 Å) and 1 Po at 2.81 Å", "Li2": "2 N at 2.00 Å (154° apart), 10 Li (4 at 2.58, 4 at 2.61 and 2 at 2.67 Å) and 1 Po at 3.21 Å", "Li3": "3 N (2 at 2.09 and 1 at 2.15 Å), 10 Li (4 at 2.16 to 2.23, 4 at 2.60 to 2.77 and 2 at 3.26 Å) and 1 Po at 3.26 Å", "Li4": "2 N at 2.08 and 2.22 Å, 8 Li (1 at 2.16 and 7 at 2.58 to 2.94 Å) and 2 Po at 2.94 and 2.99 Å", "N": "9 Li at 2.00 to 2.22 Å", "Po": "12 Li at 2.81 to 3.26 Å"}, "lowest_mixture_of_other_formulas": [{"formula": "Li3N", "space_group": "P6/mmm", "share_of_atoms": 0.727, "formation_energy_eV_per_atom": -0.446, "structure_is_from": "the Materials Project"}, {"formula": "Li2Po", "space_group": "Fm-3m", "share_of_atoms": 0.273, "formation_energy_eV_per_atom": -1.007, "structure_is_by_analogy": true}], "energy_above_that_mixture_meV_per_atom": -26}, "notes_on_the_results": {"notes": ["Through its 2 to 3 N, each Li shares edges with 0 to 4 Li, and corners with 12 to 16 Li (Li–N–Li 74 to 156°). That count leaves out Po.", "The formation energy is relative to bcc Li, N₂ molecules and simple cubic Po.", "The relaxed crystal is itself among the listed phases, one built by analogy with a form of Li₈N₂Te.", "No moments survive from a start with parallel spins.", "The band gap is direct, at Γ."]}, "run_times": {"relaxation_and_ground_state": ["The learned potential PET-MAD, first guess at the structure, which DFT may not use (22 atoms): 12 s on 4 vCPUs (AMD EPYC).", "Our DFT code, r²SCAN single point, 3 runs (22 atoms): from 14 s (3×3×3 k-mesh) to 44 s (75 k-points, spin-polarised) on 4 vCPUs (Intel Xeon), summing to 78 s.", "Our DFT code, r²SCAN relaxation (22 atoms, 75 k-points, 8 steps): 34 s on 16 vCPUs (Intel Xeon).", "Our DFT code, r²SCAN single point with band energies (22 atoms, 75 k-points, bands at 42 k-points): 6 s on 16 vCPUs (AMD EPYC).", "Our DFT code, r²SCAN single point with band energies (22 atoms, 75 k-points, bands at 3 k-points): 30 s on 4 vCPUs (Intel Xeon).", "Our DFT code, r²SCAN+SOC single point with band energies, 2 runs (22 atoms, 3×3×3 k-mesh): 18 s (bands at 9 k-points) and 3.2 min (with a search for the band edges over many further k-points) on 16 vCPUs.", "Together these used 75 vCPU-minutes."]}}